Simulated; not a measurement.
{"formula": "AlVO4", "space_group": "Cmcm", "property": "electric field gradients and quadrupole couplings", "method": {"name": "r²SCAN", "program": "dft", "known_error": "In our tests on 74 crystals, 83 quadrupole couplings of various elements lay typically 10% from the measured ones, and within 25% four times in five, though small ones can be far off."}, "notes": ["The gradients are for atoms at rest. Vzz is the tensor's principal value of largest size. A coupling is the size of eQVzz/h, for the isotope's tabulated quadrupole moment Q (Stone, IAEA, INDC(NDS)-0833, 2021). A site's number counts its element's sites in the structure's order.", "The remaining notes are on the crystal's structure and ground state.", "In our tests on thirteen oxides of pentavalent V, the gap in r²SCAN was from 13% narrower than the measured one to 30% wider, and more often wider."], "caution": "The crystal's structure or ground state is in some doubt; see the notes after the results.", "values": {"sites": {"Al": {"Vzz_1e21_V_per_m2": 0.72, "asymmetry": 0.55, "Vzz_axis": "along a", "isotope": "27Al", "quadrupole_coupling_size_MHz": 2.56, "highest_NQR_line_MHz": 0.73}, "V": {"Vzz_1e21_V_per_m2": 2.29, "asymmetry": 0.07, "isotope": "51V", "quadrupole_coupling_size_MHz": 2.87, "highest_NQR_line_MHz": 0.616}, "O1": {"Vzz_1e21_V_per_m2": 2.17, "asymmetry": 0.22, "isotope": "17O", "quadrupole_coupling_size_MHz": 1.34, "highest_NQR_line_MHz": 0.399}, "O2": {"Vzz_1e21_V_per_m2": -4.6, "asymmetry": 0.63, "isotope": "17O", "quadrupole_coupling_size_MHz": 2.85, "highest_NQR_line_MHz": 0.801}}}, "structure": {"cell": {"a": 5.497, "b": 8.067, "c": 5.822}, "sites": [["Al", "4a", 0, 0, 0], ["V", "4c", 0, 0.3578, 0.25], ["O", "8f", 0, 0.2334, 0.0257], ["O", "8g", 0.2286, 0.9807, 0.25]], "relaxed_in": "r²SCAN", "starting_structure": "a calculated one from the Alexandria database"}, "ground_state": {"method": "r²SCAN", "program": "dft", "energy_above_hull_meV_per_atom": 21, "magnetic_order": "none"}, "notes_on_the_results": {"notes": ["By Löwdin's projections, Al's p orbital along the axis of Vzz holds 0.42 electrons, and the two across it 0.43 each on average. These counts move charge from anions to cations, so they compare only between sites with like neighbours, and to about 0.03 electron. In our tests an imbalance of under 0.2 electron followed the gradient poorly.", "The remaining notes are on the crystal's structure and ground state.", "The crystal lies 21 meV per atom above another structure of this formula, one from the Materials Project in space group P-1."]}, "run_times": {"this_property": ["r²SCAN single point with electric field gradients (12 atoms, 320 k-points): 9 s on 4 vCPUs (AMD EPYC).", "r²SCAN single point (12 atoms, 320 k-points): 12 s on 4 vCPUs (AMD EPYC).", "Together these used 84 vCPU-seconds."]}}